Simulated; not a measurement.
{"formula": "NiCo2MnTe6", "space_group": "R3", "property": "Bader charges", "method": {"name": "r²SCAN, with Bader's analysis of the density", "program": "our DFT code", "known_error": "In our tests on over 100 crystals, our DFT code's and VASP's mean charges of an element differed by 0.01 e in the median, and by about 0.3 e at most, in perchlorates, where our DFT code's match a calculation with all the electrons."}, "notes": ["A Bader charge is not an oxidation state: in a salt it's usually smaller, and in an alloy it also counts how the atoms share the space.", "Our own script averages the atoms' charges, and gives any maximum of the density on a bond between two like atoms of a non-metal or metalloid to those atoms.", "Electrons between the atoms, as in an electride, count as an atom's unless the density has a maximum there.", "The values leave out spin–orbit coupling.", "The remaining notes are on the crystal's structure and ground state.", "r²SCAN can give a metal moments that are too large, or that the real one lacks, and can choose the wrong order."], "values": {"mean_charges_e": {"Ni": 0.17, "Co": 0.26, "Mn": 0.84, "Te": -0.26}, "mean_basin_volumes_Å3": {"Ni": 12.6, "Co": 12.6, "Mn": 12.5, "Te": 28.8}}, "structure": {"cell": {"a": 6.752, "c": 16.971}, "sites": [["Ni", "3a", 0, 0, 0], ["Co", "3a", 0, 0, 0.1918], ["Co", "3a", 0, 0, 0.6856], ["Mn", "3a", 0, 0, 0.5015], ["Te", "9b", 0.0103, 0.3417, 0.2635], ["Te", "9b", 0.0308, 0.6812, 0.7604]], "relaxed_in": "r²SCAN", "starting_structure": "a calculated one from the Alexandria database"}, "ground_state": {"method": "r²SCAN", "program": "our DFT code", "energy_above_hull_meV_per_atom": 110, "magnetic_order": "ferromagnetic"}, "run_times": {"this_property": ["Our DFT code, r²SCAN single point with Bader charges (10 atoms, 432 k-points, spin-polarised): 1.9 min on 16 vCPUs (Intel Xeon)."]}}